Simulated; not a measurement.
{"formula": "Sr3NpO6", "space_group": "R-3", "property": "relaxed structure and formation energy", "method": {"name": "r²SCAN", "program": "dft", "known_error": "On compounds of Pa to Cm in our tests, with or without rVV10, it missed over 50 measured formation enthalpies by 0.07 to 0.08 eV per atom and 147 volumes by 2.2% on average."}, "notes": ["A learned potential took the relaxation's first steps, and DFT finished it. No distortion of lower symmetry was looked for, except any that an order of spins or orbitals brings, so the crystal may be unstable against one.", "The values with spin–orbit coupling rest on a further run, with no atom moved and the spins started along c. All the others leave it out. With Pa to Cm we haven't tested the coupling's effect on the formation energy against measurement, and it can differ much between functionals and between programs.", "The hull is built from a list of measured and predicted phases of these elements, in the same method. Most of those were relaxed by a learned potential and then loosely by DFT, which in a few left the potential's cell as it was.", "In our tests the cohesive energies of Th to Cm missed by up to 1 eV per atom.", "A label such as Np1 counts that element's sites, in the structure's order.", "The formation energy is relative to fcc Sr (ferromagnetic in r²SCAN, unlike the real metal; the moments lower that metal by about 8 meV per Sr atom), α-Np and O₂ molecules.", "A partly filled 5f shell has several states in r²SCAN, and a calculation can end in one that is up to 0.1 eV per atom above the lowest, with another gap and another ranking of the magnetic orders.", "The moments on neptunium are the spins alone, without the orbital moment, which opposes the spin and is usually as large or larger. The real moments on neptunium, and their order, may be quite different, or they may vanish.", "Neptunium has no stable isotope, so this crystal is radioactive.", "With spin–orbit coupling a gap in r²SCAN is usually too narrow, so it needn't be nearer the real one than the gap without.", "r²SCAN can choose the wrong magnetic order, or give one to a crystal that really has none."], "caution": "Some of these results are doubtful; see the notes after them.", "values": {"formation_energy_eV_per_atom": -3.258, "energy_above_hull_meV_per_atom": 0, "cohesive_energy_eV_per_atom": 5.94, "band_gap_eV": 2.27, "gap_is_direct": true, "least_direct_gap_eV": 2.27, "density_g_per_cm3": 5.71, "volume_Å3_per_atom": 17.33, "magnetic_order": "ferrimagnetic", "kind_of_order_is_decided_in_this_method": false, "net_moment_μB_per_formula_unit": 0.0, "formation_energy_with_spin_orbit_eV_per_atom": -3.288, "band_gap_with_spin_orbit_eV": 1.91, "dimensions_of_bonding": 3, "is_polar": false, "nearest_neighbours_Å": {"Np–O": 2.07, "Sr–O": 2.46}, "neighbours": {"Sr": "6 O at 2.46 to 2.63 Å", "Np1": "6 O at 2.07 Å [NpO₆ octahedron, angles 87 to 93°]", "Np2": "6 O at 2.08 Å [NpO₆ octahedron, angles 85 to 95°]", "O1": "1 Np at 2.07 Å and 3 Sr (1 at 2.47, 1 at 2.53 and 1 at 2.54 Å)", "O2": "1 Np at 2.08 Å and 3 Sr (1 at 2.46, 1 at 2.52 and 1 at 2.63 Å)"}, "shortest_distances_of_other_pairs_Å": {"Sr–Np": 3.55, "Sr–Sr": 3.68}, "lowest_mixture_of_other_formulas": [{"formula": "Sr2NpO5", "space_group": "P2_1/c", "share_of_atoms": 0.8, "formation_energy_eV_per_atom": -3.284, "structure_is_by_analogy": true}, {"formula": "SrO", "space_group": "Fm-3m", "share_of_atoms": 0.2, "formation_energy_eV_per_atom": -2.976, "structure_is_from": "the Materials Project"}], "energy_above_that_mixture_meV_per_atom": -36}, "measured": ["Measured on Sr3NpO6 (phase not stated): formation enthalpy -3.2397 eV/atom (single crystal, 298 K).", "Measured on Sr3NpO6 (phase not stated): formation enthalpy -3125.8 kJ/mol (single crystal, 298 K)."], "structure": {"cell": {"a": 10.069, "c": 11.845}, "sites": [["Sr", "18f", 0.0381, 0.2678, 0.21], ["Np", "3a", 0, 0, 0], ["Np", "3b", 0, 0, 0.5], ["O", "18f", 0.0256, 0.1748, 0.8935], ["O", "18f", 0.0287, 0.1889, 0.408]], "relaxed_in": "r²SCAN", "before_relaxation": {"source": "a calculated one from the Alexandria database", "space_group": "R-3", "cell": {"a": 10.143, "c": 11.948}, "sites": [["Sr", "18f", 0.038, 0.2674, 0.2101], ["Np", "3a", 0, 0, 0], ["Np", "3b", 0, 0, 0.5], ["O", "18f", 0.0257, 0.1749, 0.8938], ["O", "18f", 0.0299, 0.189, 0.4079]]}}, "notes_on_the_results": {"notes": ["The lowest orders that were compared lie within 1 meV per magnetic atom of each other, so in this method the crystal would order only below about 10 K, if at all, unless other pairs of spins couple more strongly.", "Through its 6 O, Sr shares edges with 4 Sr and 2 Np, and corners with 4 Sr (Sr–O–Sr 113 to 119°) and 2 Np. Through its 6 O, each Np shares edges with 6 Sr, and corners with 6 Sr.", "Another structure of this formula, one built by analogy with a form of Sr₃UO₆, in space group P2_1/c, lies 2 meV per atom above the crystal, which counts as a tie, and its volume is about 8% smaller.", "The relaxed crystal is itself among the listed phases, one from Alexandria.", "The magnetic order is undecided, since the lowest states are too close to rank with confidence. Its opposed Np moments are equal, as in an antiferromagnet, and it counts as ferrimagnetic only because no symmetry relates their sites.", "The band gap is direct, at the zone-boundary point k = (0.5, 0.5, 0). Both edges of the gap belong to the spin of the negative moments. The valence bands are as high at Γ, to within 0.01 eV. r²SCAN puts the filled 5f levels of neptunium too high and the empty ones too low, so the real gap may be much wider than r²SCAN's, as it was by 1.5 to 2 eV in our tests of three dioxides. Here k is in the reciprocal axes of the conventional cell."]}, "run_times": {"relaxation_and_ground_state": ["The learned potential PET-OMat, first guess at the structure, which DFT may not use (20 atoms): 8 s on 4 vCPUs (Intel Xeon).", "r²SCAN single point, 15 runs (spin-polarised): from 7 s (20 atoms, 32 k-points) to 4.4 min (80 atoms, 4 k-points, light settings) on 16 vCPUs, summing to 14 min.", "r²SCAN single point, 5 runs (light settings): from 21 s (20 atoms, 3×3×3 k-mesh) to 65 s (40 atoms, 2×2×2 k-mesh, spin-polarised) on 4 vCPUs (Intel Xeon), summing to 3.2 min.", "r²SCAN relaxation (20 atoms, 32 k-points, spin-polarised, 6 steps): 2.5 min on 4 vCPUs (AMD EPYC).", "r²SCAN single point with band energies (20 atoms, 112 k-points, bands at 33 k-points, spin-polarised): 31 s on 16 vCPUs (AMD EPYC).", "r²SCAN single point with band energies, 2 runs (20 atoms, spin-polarised): 46 s (3×3×3 k-mesh, bands at 13 k-points) and 2.0 min (112 k-points, bands at 21 k-points) on 4 vCPUs.", "r²SCAN+SOC single point with band energies, 2 runs (20 atoms, 3×3×3 k-mesh): 72 s (bands at 13 k-points) and 4.0 min (with a search for the band edges over many further k-points) on 16 vCPUs (AMD EPYC).", "Together these used 5.7 vCPU-hours."]}}